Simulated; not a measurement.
{"formula": "Zr5TiZn3", "space_group": "P6_3/mcm", "property": "Bader charges", "method": {"name": "r²SCAN, with Bader's analysis of the density", "program": "our DFT code", "known_error": "In our tests on over 100 crystals, our DFT code's and VASP's mean charges of an element differed by 0.01 e in the median, and by about 0.3 e at most, in perchlorates, where our DFT code's match a calculation with all the electrons."}, "notes": ["Sites are numbered by element in the order of the structure's list, and are given only where an element's atoms differ by 0.05 e or more.", "A Bader charge is not an oxidation state: in a salt it's usually smaller, and in an alloy it also counts how the atoms share the space.", "Our own script averages the atoms' charges, and gives any maximum of the density on a bond between two like atoms of a non-metal or metalloid to those atoms.", "Electrons between the atoms, as in an electride, count as an atom's unless the density has a maximum there.", "The remaining notes are on the crystal's structure and ground state.", "r²SCAN can give a metal moments that are too large, or that the real one lacks, and can choose the wrong order."], "structure": {"cell": {"a": 8.292, "c": 5.916}, "sites": [["Zr", "4d", "1/3", "2/3", 0], ["Zr", "6g", 0.3198, 0, 0.25], ["Ti", "2b", 0, 0, 0], ["Zn", "6g", 0.6605, 0, 0.25]], "relaxed_in": "r²SCAN", "starting_structure": "a calculated one from the Alexandria database"}, "values": {"mean_charges_e": {"Zr": 0.81, "Ti": 0.48, "Zn": -1.5}, "charges_of_unlike_sites_e": {"Zr1": 0.61, "Zr2": 0.93}, "mean_basin_volumes_Å3": {"Zr": 18.4, "Ti": 16.2, "Zn": 22.6}}, "ground_state": {"method": "r²SCAN", "program": "our DFT code", "energy_above_hull_meV_per_atom": 41, "magnetic_order": "antiferromagnetic"}, "run_times": {"this_property": ["Our DFT code, r²SCAN single point with Bader charges (18 atoms, 324 k-points, spin-polarised): 3.5 min on 16 vCPUs (Intel Xeon)."]}}